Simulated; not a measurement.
{"series": "A molecule breaks one of a surface atom's bonds (the etchant: HF; the surface: Ge(111), with one H on each top Ge atom; the site: 1; the bond: to *Ge (a back bond); the atom's end groups: H₂(OH); the atom's bonds to the solid: 1; the added atom: Si)", "what_changes": "the proton's relay", "about": "These values are gathered from the members' own records, and the series may have further members that aren't given here. A pair of members is compared in the methods that have both. The methods disagree on it if two put it in opposite orders, each by more than any stated margin, and it's otherwise too close to tell if one is within that margin. Signs are counted likewise. A percentage is null where the mean size is within the margin. Agreement between methods doesn't show that they're right.", "quantities": [{"quantity": "the barrier from the lowest earlier minimum on the surface to the saddle, in eV", "methods_and_checks": ["Plane-wave PAW DFT on slabs in VASP 6.6.1, with no zero-point terms. A learned potential proposed the structures, r²SCAN+rVV10 converged them, and any other method is a single point on those. Where 17 saddles from the same search were set against experiments, mostly for small molecules on silicon and metals, r²SCAN+rVV10's energy from the gas was off by 0.38 eV on average (70% of their mean size), and too low in 16. Against seven measured activation energies of eliminations from silanes, halodisilanes and germanes in the gas, r²SCAN+rVV10 with zero-point terms was off by 0.18 eV on average (8%), and missed our mark on the changes between like reactions (0.28 eV off, or about 100% of their mean size). On those molecules ωB97M-V (7%) and CCSD(T) (5%) met our marks. The highest step of one atom's removal didn't predict the measured activation energies of eight whole etches of Si and SiO₂, and missed our mark. Three of those, all by halogens or their atoms, had a stage for which no path to a stable product was found, and the other five were off by 0.8 eV on average (about 80%). These checks, and any counts of repeated searches, are from calculations in our DFT code, another code. The quickest 26 of 28 steps that were searched afresh in both codes had the same sort of outcome, though in one a search found only a part of the path. Their r²SCAN+rVV10 barriers and other energies differed by a mean 0.018 eV (under 2%), and by at most 0.05 eV but for two reaction energies (0.13 and 0.28 eV), whose searches probably found different products. The other 2 weren't compared. RPBE has no dispersion term, so can put a state that dispersion binds, as it does a large adsorbed molecule, far too high. The methods' agreement is therefore also counted without it. A value “on a cluster” is a hybrid's on the slab, corrected to the named method on a cluster that is cut from it, and so isn't independent of that hybrid's."], "members": [{"member": "H₂O", "r²SCAN+rVV10": 0.95, "CCSD(T) on a cluster": 1.15, "HSE06-D3(BJ)": 1.1, "rev-vdW-DF2": 0.9, "RPBE": 1.14, "ωB97M-V on a cluster": 1.05}, {"member": "none", "r²SCAN+rVV10": 1.48, "CCSD(T) on a cluster": 1.8, "HSE06-D3(BJ)": 1.65, "rev-vdW-DF2": 1.45, "RPBE": 1.57, "ωB97M-V on a cluster": 1.68}], "agreement": {"margin": 0.03, "all methods but CCSD(T) on a cluster and RPBE and ωB97M-V on a cluster": {"on_each_member's_sign": {"agree": 2, "disagree": 0}, "on_each_pair's_order": {"agree": 1, "disagree": 0}}, "all methods": {"on_each_member's_sign": {"agree": 2, "disagree": 0}, "on_each_pair's_order": {"agree": 1, "disagree": 0}}, "HSE06-D3(BJ) against r²SCAN+rVV10": {"on_each_member's_sign": {"agree": 2, "disagree": 0}, "on_each_pair's_order": {"agree": 1, "disagree": 0}, "mean_difference": 0.16, "mean_absolute_difference_as_percent_of_the_mean_size": 13.2, "mean_absolute_difference_in_changes_between_members_as_percent_of_their_mean_size": 3.8}, "rev-vdW-DF2 against r²SCAN+rVV10": {"on_each_member's_sign": {"agree": 2, "disagree": 0}, "on_each_pair's_order": {"agree": 1, "disagree": 0}, "mean_difference": -0.04, "mean_absolute_difference_as_percent_of_the_mean_size": 3.3, "mean_absolute_difference_in_changes_between_members_as_percent_of_their_mean_size": 3.8}, "CCSD(T) on a cluster against r²SCAN+rVV10": {"on_each_member's_sign": {"agree": 2, "disagree": 0}, "on_each_pair's_order": {"agree": 1, "disagree": 0}, "mean_difference": 0.26, "mean_absolute_difference_as_percent_of_the_mean_size": 21.4, "mean_absolute_difference_in_changes_between_members_as_percent_of_their_mean_size": 22.6}, "RPBE against r²SCAN+rVV10": {"on_each_member's_sign": {"agree": 2, "disagree": 0}, "on_each_pair's_order": {"agree": 1, "disagree": 0}, "mean_difference": 0.14, "mean_absolute_difference_as_percent_of_the_mean_size": 11.5, "mean_absolute_difference_in_changes_between_members_as_percent_of_their_mean_size": 18.9}, "ωB97M-V on a cluster against r²SCAN+rVV10": {"on_each_member's_sign": {"agree": 2, "disagree": 0}, "on_each_pair's_order": {"agree": 1, "disagree": 0}, "mean_difference": 0.15, "mean_absolute_difference_as_percent_of_the_mean_size": 12.3, "mean_absolute_difference_in_changes_between_members_as_percent_of_their_mean_size": 18.9}}}, {"quantity": "the largest rise on the whole way from the reactants to the products, any desorption included, in eV", "methods_and_checks": ["Plane-wave PAW DFT on slabs in VASP 6.6.1, with no zero-point terms. A learned potential proposed the structures, r²SCAN+rVV10 converged them, and any other method is a single point on those. Where 17 saddles from the same search were set against experiments, mostly for small molecules on silicon and metals, r²SCAN+rVV10's energy from the gas was off by 0.38 eV on average (70% of their mean size), and too low in 16. Against seven measured activation energies of eliminations from silanes, halodisilanes and germanes in the gas, r²SCAN+rVV10 with zero-point terms was off by 0.18 eV on average (8%), and missed our mark on the changes between like reactions (0.28 eV off, or about 100% of their mean size). On those molecules ωB97M-V (7%) and CCSD(T) (5%) met our marks. The highest step of one atom's removal didn't predict the measured activation energies of eight whole etches of Si and SiO₂, and missed our mark. Three of those, all by halogens or their atoms, had a stage for which no path to a stable product was found, and the other five were off by 0.8 eV on average (about 80%). These checks, and any counts of repeated searches, are from calculations in our DFT code, another code. The quickest 26 of 28 steps that were searched afresh in both codes had the same sort of outcome, though in one a search found only a part of the path. Their r²SCAN+rVV10 barriers and other energies differed by a mean 0.018 eV (under 2%), and by at most 0.05 eV but for two reaction energies (0.13 and 0.28 eV), whose searches probably found different products. The other 2 weren't compared. RPBE has no dispersion term, so can put a state that dispersion binds, as it does a large adsorbed molecule, far too high. The methods' agreement is therefore also counted without it. A value “on a cluster” is a hybrid's on the slab, corrected to the named method on a cluster that is cut from it, and so isn't independent of that hybrid's."], "members": [{"member": "H₂O", "r²SCAN+rVV10": 0.95, "CCSD(T) on a cluster": 1.15, "HSE06-D3(BJ)": 1.1, "rev-vdW-DF2": 0.9, "RPBE": 1.14, "ωB97M-V on a cluster": 1.05}, {"member": "none", "r²SCAN+rVV10": 1.48, "CCSD(T) on a cluster": 1.8, "HSE06-D3(BJ)": 1.65, "rev-vdW-DF2": 1.45, "RPBE": 1.57, "ωB97M-V on a cluster": 1.68}], "agreement": {"margin": 0.03, "all methods but CCSD(T) on a cluster and RPBE and ωB97M-V on a cluster": {"on_each_member's_sign": {"agree": 2, "disagree": 0}, "on_each_pair's_order": {"agree": 1, "disagree": 0}}, "all methods": {"on_each_member's_sign": {"agree": 2, "disagree": 0}, "on_each_pair's_order": {"agree": 1, "disagree": 0}}, "HSE06-D3(BJ) against r²SCAN+rVV10": {"on_each_member's_sign": {"agree": 2, "disagree": 0}, "on_each_pair's_order": {"agree": 1, "disagree": 0}, "mean_difference": 0.16, "mean_absolute_difference_as_percent_of_the_mean_size": 13.2, "mean_absolute_difference_in_changes_between_members_as_percent_of_their_mean_size": 3.8}, "rev-vdW-DF2 against r²SCAN+rVV10": {"on_each_member's_sign": {"agree": 2, "disagree": 0}, "on_each_pair's_order": {"agree": 1, "disagree": 0}, "mean_difference": -0.04, "mean_absolute_difference_as_percent_of_the_mean_size": 3.3, "mean_absolute_difference_in_changes_between_members_as_percent_of_their_mean_size": 3.8}, "CCSD(T) on a cluster against r²SCAN+rVV10": {"on_each_member's_sign": {"agree": 2, "disagree": 0}, "on_each_pair's_order": {"agree": 1, "disagree": 0}, "mean_difference": 0.26, "mean_absolute_difference_as_percent_of_the_mean_size": 21.4, "mean_absolute_difference_in_changes_between_members_as_percent_of_their_mean_size": 22.6}, "RPBE against r²SCAN+rVV10": {"on_each_member's_sign": {"agree": 2, "disagree": 0}, "on_each_pair's_order": {"agree": 1, "disagree": 0}, "mean_difference": 0.14, "mean_absolute_difference_as_percent_of_the_mean_size": 11.5, "mean_absolute_difference_in_changes_between_members_as_percent_of_their_mean_size": 18.9}, "ωB97M-V on a cluster against r²SCAN+rVV10": {"on_each_member's_sign": {"agree": 2, "disagree": 0}, "on_each_pair's_order": {"agree": 1, "disagree": 0}, "mean_difference": 0.15, "mean_absolute_difference_as_percent_of_the_mean_size": 12.3, "mean_absolute_difference_in_changes_between_members_as_percent_of_their_mean_size": 18.9}}}, {"quantity": "the saddle's energy from the gas, in eV", "methods_and_checks": ["Plane-wave PAW DFT on slabs in VASP 6.6.1, with no zero-point terms. A learned potential proposed the structures, r²SCAN+rVV10 converged them, and any other method is a single point on those. Where 17 saddles from the same search were set against experiments, mostly for small molecules on silicon and metals, r²SCAN+rVV10's energy from the gas was off by 0.38 eV on average (70% of their mean size), and too low in 16. Against seven measured activation energies of eliminations from silanes, halodisilanes and germanes in the gas, r²SCAN+rVV10 with zero-point terms was off by 0.18 eV on average (8%), and missed our mark on the changes between like reactions (0.28 eV off, or about 100% of their mean size). On those molecules ωB97M-V (7%) and CCSD(T) (5%) met our marks. The highest step of one atom's removal didn't predict the measured activation energies of eight whole etches of Si and SiO₂, and missed our mark. Three of those, all by halogens or their atoms, had a stage for which no path to a stable product was found, and the other five were off by 0.8 eV on average (about 80%). These checks, and any counts of repeated searches, are from calculations in our DFT code, another code. The quickest 26 of 28 steps that were searched afresh in both codes had the same sort of outcome, though in one a search found only a part of the path. Their r²SCAN+rVV10 barriers and other energies differed by a mean 0.018 eV (under 2%), and by at most 0.05 eV but for two reaction energies (0.13 and 0.28 eV), whose searches probably found different products. The other 2 weren't compared. RPBE has no dispersion term, so can put a state that dispersion binds, as it does a large adsorbed molecule, far too high. The methods' agreement is therefore also counted without it. A value “on a cluster” is a hybrid's on the slab, corrected to the named method on a cluster that is cut from it, and so isn't independent of that hybrid's."], "members": [{"member": "H₂O", "r²SCAN+rVV10": -0.01, "CCSD(T) on a cluster": 0.35, "HSE06-D3(BJ)": 0.19, "rev-vdW-DF2": -0.02, "RPBE": 0.65, "ωB97M-V on a cluster": 0.2}, {"member": "none", "r²SCAN+rVV10": 1.06, "CCSD(T) on a cluster": 1.44, "HSE06-D3(BJ)": 1.25, "rev-vdW-DF2": 1.06, "RPBE": 1.38, "ωB97M-V on a cluster": 1.3}], "agreement": {"margin": 0.03, "all methods but CCSD(T) on a cluster and RPBE and ωB97M-V on a cluster": {"on_each_member's_sign": {"agree": 1, "disagree": 0, "too_close_to_tell": 1}, "on_each_pair's_order": {"agree": 1, "disagree": 0}}, "all methods": {"on_each_member's_sign": {"agree": 1, "disagree": 0, "too_close_to_tell": 1}, "on_each_pair's_order": {"agree": 1, "disagree": 0}}, "HSE06-D3(BJ) against r²SCAN+rVV10": {"on_each_member's_sign": {"agree": 1, "disagree": 0, "too_close_to_tell": 1}, "on_each_pair's_order": {"agree": 1, "disagree": 0}, "mean_difference": 0.195, "mean_absolute_difference_as_percent_of_the_mean_size": 36.4, "mean_absolute_difference_in_changes_between_members_as_percent_of_their_mean_size": 0.9}, "rev-vdW-DF2 against r²SCAN+rVV10": {"on_each_member's_sign": {"agree": 1, "disagree": 0, "too_close_to_tell": 1}, "on_each_pair's_order": {"agree": 1, "disagree": 0}, "mean_difference": -0.005, "mean_absolute_difference_as_percent_of_the_mean_size": 0.9, "mean_absolute_difference_in_changes_between_members_as_percent_of_their_mean_size": 0.9}, "CCSD(T) on a cluster against r²SCAN+rVV10": {"on_each_member's_sign": {"agree": 1, "disagree": 0, "too_close_to_tell": 1}, "on_each_pair's_order": {"agree": 1, "disagree": 0}, "mean_difference": 0.37, "mean_absolute_difference_as_percent_of_the_mean_size": 69.2, "mean_absolute_difference_in_changes_between_members_as_percent_of_their_mean_size": 1.9}, "RPBE against r²SCAN+rVV10": {"on_each_member's_sign": {"agree": 1, "disagree": 0, "too_close_to_tell": 1}, "on_each_pair's_order": {"agree": 1, "disagree": 0}, "mean_difference": 0.49, "mean_absolute_difference_as_percent_of_the_mean_size": 91.6, "mean_absolute_difference_in_changes_between_members_as_percent_of_their_mean_size": 31.8}, "ωB97M-V on a cluster against r²SCAN+rVV10": {"on_each_member's_sign": {"agree": 1, "disagree": 0, "too_close_to_tell": 1}, "on_each_pair's_order": {"agree": 1, "disagree": 0}, "mean_difference": 0.225, "mean_absolute_difference_as_percent_of_the_mean_size": 42.1, "mean_absolute_difference_in_changes_between_members_as_percent_of_their_mean_size": 2.8}}}, {"quantity": "the adsorption energy, in eV", "methods_and_checks": ["Plane-wave PAW DFT on slabs in VASP 6.6.1, with no zero-point terms. A learned potential proposed the structures, r²SCAN+rVV10 converged them, and any other method is a single point on those. Where 17 saddles from the same search were set against experiments, mostly for small molecules on silicon and metals, r²SCAN+rVV10's energy from the gas was off by 0.38 eV on average (70% of their mean size), and too low in 16. Against seven measured activation energies of eliminations from silanes, halodisilanes and germanes in the gas, r²SCAN+rVV10 with zero-point terms was off by 0.18 eV on average (8%), and missed our mark on the changes between like reactions (0.28 eV off, or about 100% of their mean size). On those molecules ωB97M-V (7%) and CCSD(T) (5%) met our marks. The highest step of one atom's removal didn't predict the measured activation energies of eight whole etches of Si and SiO₂, and missed our mark. Three of those, all by halogens or their atoms, had a stage for which no path to a stable product was found, and the other five were off by 0.8 eV on average (about 80%). These checks, and any counts of repeated searches, are from calculations in our DFT code, another code. The quickest 26 of 28 steps that were searched afresh in both codes had the same sort of outcome, though in one a search found only a part of the path. Their r²SCAN+rVV10 barriers and other energies differed by a mean 0.018 eV (under 2%), and by at most 0.05 eV but for two reaction energies (0.13 and 0.28 eV), whose searches probably found different products. The other 2 weren't compared. RPBE has no dispersion term, so can put a state that dispersion binds, as it does a large adsorbed molecule, far too high. The methods' agreement is therefore also counted without it. A value “on a cluster” is a hybrid's on the slab, corrected to the named method on a cluster that is cut from it, and so isn't independent of that hybrid's."], "members": [{"member": "H₂O", "r²SCAN+rVV10": -0.96, "CCSD(T) on a cluster": -0.8, "HSE06-D3(BJ)": -0.91, "rev-vdW-DF2": -0.92, "RPBE": -0.49, "ωB97M-V on a cluster": -0.86}, {"member": "none", "r²SCAN+rVV10": -0.43, "CCSD(T) on a cluster": -0.36, "HSE06-D3(BJ)": -0.4, "rev-vdW-DF2": -0.4, "RPBE": -0.19, "ωB97M-V on a cluster": -0.38}], "agreement": {"margin": 0.03, "all methods but CCSD(T) on a cluster and RPBE and ωB97M-V on a cluster": {"on_each_member's_sign": {"agree": 2, "disagree": 0}, "on_each_pair's_order": {"agree": 1, "disagree": 0}}, "all methods": {"on_each_member's_sign": {"agree": 2, "disagree": 0}, "on_each_pair's_order": {"agree": 1, "disagree": 0}}, "HSE06-D3(BJ) against r²SCAN+rVV10": {"on_each_member's_sign": {"agree": 2, "disagree": 0}, "on_each_pair's_order": {"agree": 1, "disagree": 0}, "mean_difference": 0.04, "mean_absolute_difference_as_percent_of_the_mean_size": 5.8, "mean_absolute_difference_in_changes_between_members_as_percent_of_their_mean_size": 3.8}, "rev-vdW-DF2 against r²SCAN+rVV10": {"on_each_member's_sign": {"agree": 2, "disagree": 0}, "on_each_pair's_order": {"agree": 1, "disagree": 0}, "mean_difference": 0.035, "mean_absolute_difference_as_percent_of_the_mean_size": 5.0, "mean_absolute_difference_in_changes_between_members_as_percent_of_their_mean_size": 1.9}, "CCSD(T) on a cluster against r²SCAN+rVV10": {"on_each_member's_sign": {"agree": 2, "disagree": 0}, "on_each_pair's_order": {"agree": 1, "disagree": 0}, "mean_difference": 0.115, "mean_absolute_difference_as_percent_of_the_mean_size": 16.5, "mean_absolute_difference_in_changes_between_members_as_percent_of_their_mean_size": 17.0}, "RPBE against r²SCAN+rVV10": {"on_each_member's_sign": {"agree": 2, "disagree": 0}, "on_each_pair's_order": {"agree": 1, "disagree": 0}, "mean_difference": 0.355, "mean_absolute_difference_as_percent_of_the_mean_size": 51.1, "mean_absolute_difference_in_changes_between_members_as_percent_of_their_mean_size": 43.4}, "ωB97M-V on a cluster against r²SCAN+rVV10": {"on_each_member's_sign": {"agree": 2, "disagree": 0}, "on_each_pair's_order": {"agree": 1, "disagree": 0}, "mean_difference": 0.075, "mean_absolute_difference_as_percent_of_the_mean_size": 10.8, "mean_absolute_difference_in_changes_between_members_as_percent_of_their_mean_size": 9.4}}}, {"quantity": "the reaction energy, in eV", "methods_and_checks": ["Plane-wave PAW DFT on slabs in VASP 6.6.1, with no zero-point terms. A learned potential proposed the structures, r²SCAN+rVV10 converged them, and any other method is a single point on those. Where 17 saddles from the same search were set against experiments, mostly for small molecules on silicon and metals, r²SCAN+rVV10's energy from the gas was off by 0.38 eV on average (70% of their mean size), and too low in 16. Against seven measured activation energies of eliminations from silanes, halodisilanes and germanes in the gas, r²SCAN+rVV10 with zero-point terms was off by 0.18 eV on average (8%), and missed our mark on the changes between like reactions (0.28 eV off, or about 100% of their mean size). On those molecules ωB97M-V (7%) and CCSD(T) (5%) met our marks. The highest step of one atom's removal didn't predict the measured activation energies of eight whole etches of Si and SiO₂, and missed our mark. Three of those, all by halogens or their atoms, had a stage for which no path to a stable product was found, and the other five were off by 0.8 eV on average (about 80%). These checks, and any counts of repeated searches, are from calculations in our DFT code, another code. The quickest 26 of 28 steps that were searched afresh in both codes had the same sort of outcome, though in one a search found only a part of the path. Their r²SCAN+rVV10 barriers and other energies differed by a mean 0.018 eV (under 2%), and by at most 0.05 eV but for two reaction energies (0.13 and 0.28 eV), whose searches probably found different products. The other 2 weren't compared. RPBE has no dispersion term, so can put a state that dispersion binds, as it does a large adsorbed molecule, far too high. The methods' agreement is therefore also counted without it. A value “on a cluster” is a hybrid's on the slab, corrected to the named method on a cluster that is cut from it, and so isn't independent of that hybrid's. A relay comes back unchanged, so it can't change this energy. Any differences here only show which forms of the surface and the product each case's search found."], "members": [{"member": "H₂O", "r²SCAN+rVV10": -1.13, "CCSD(T) on a cluster": -1.08, "HSE06-D3(BJ)": -0.87, "rev-vdW-DF2": -0.99, "RPBE": -1.25, "ωB97M-V on a cluster": -1.1}, {"member": "none", "r²SCAN+rVV10": -1.13, "CCSD(T) on a cluster": -1.09, "HSE06-D3(BJ)": -0.88, "rev-vdW-DF2": -1.0, "RPBE": -1.25, "ωB97M-V on a cluster": -1.1}], "agreement": {"margin": 0.03, "all methods but CCSD(T) on a cluster and RPBE and ωB97M-V on a cluster": {"on_each_member's_sign": {"agree": 2, "disagree": 0}, "on_each_pair's_order": {"agree": 0, "disagree": 0, "too_close_to_tell": 1}}, "all methods": {"on_each_member's_sign": {"agree": 2, "disagree": 0}, "on_each_pair's_order": {"agree": 0, "disagree": 0, "too_close_to_tell": 1}}, "HSE06-D3(BJ) against r²SCAN+rVV10": {"on_each_member's_sign": {"agree": 2, "disagree": 0}, "on_each_pair's_order": {"agree": 0, "disagree": 0, "too_close_to_tell": 1}, "mean_difference": 0.255, "mean_absolute_difference_as_percent_of_the_mean_size": 22.6, "mean_absolute_difference_in_changes_between_members_as_percent_of_their_mean_size": null}, "rev-vdW-DF2 against r²SCAN+rVV10": {"on_each_member's_sign": {"agree": 2, "disagree": 0}, "on_each_pair's_order": {"agree": 0, "disagree": 0, "too_close_to_tell": 1}, "mean_difference": 0.135, "mean_absolute_difference_as_percent_of_the_mean_size": 11.9, "mean_absolute_difference_in_changes_between_members_as_percent_of_their_mean_size": null}, "CCSD(T) on a cluster against r²SCAN+rVV10": {"on_each_member's_sign": {"agree": 2, "disagree": 0}, "on_each_pair's_order": {"agree": 0, "disagree": 0, "too_close_to_tell": 1}, "mean_difference": 0.045, "mean_absolute_difference_as_percent_of_the_mean_size": 4.0, "mean_absolute_difference_in_changes_between_members_as_percent_of_their_mean_size": null}, "RPBE against r²SCAN+rVV10": {"on_each_member's_sign": {"agree": 2, "disagree": 0}, "on_each_pair's_order": {"agree": 0, "disagree": 0, "too_close_to_tell": 1}, "mean_difference": -0.12, "mean_absolute_difference_as_percent_of_the_mean_size": 10.6, "mean_absolute_difference_in_changes_between_members_as_percent_of_their_mean_size": null}, "ωB97M-V on a cluster against r²SCAN+rVV10": {"on_each_member's_sign": {"agree": 2, "disagree": 0}, "on_each_pair's_order": {"agree": 0, "disagree": 0, "too_close_to_tell": 1}, "mean_difference": 0.03, "mean_absolute_difference_as_percent_of_the_mean_size": 2.7, "mean_absolute_difference_in_changes_between_members_as_percent_of_their_mean_size": null}}}]}